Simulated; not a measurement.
{"formula": "MoCoIr2", "space_group": "Cmcm", "property": "orbital make-up of the electronic states", "method": {"name": "r²SCAN, with Löwdin's projections of the states", "program": "our DFT code", "known_error": "In our tests on 61 crystals, our DFT code and VASP agreed within 0.05 eV on a centre and 1 point on a share nine times in ten, but another choice of orbitals often changes a share by 10 to 60% of itself, and typically moves a centre by 0.1 eV, or by 0.3 for an early metal's d and 0.7 for a metal's p."}, "notes": ["Our DFT code projects the states on free atoms' orbitals, made orthogonal by Löwdin's method, and our own script averages over energy, so counts and shares are approximate.", "A shell's centre is the mean energy of the middle 80% of its filled states, over all its element's atoms, and its marks are the means around their 10% and 90% points. Its count includes its share of the bonds, so a formally empty shell has one too.", "Energies are from the Fermi level, and states are counted down to −12 eV, or −17 for Mo 4d. A shell may have gaps between its marks, so its centre is a mean and needn't be a level. Weight in a distant band can pull a mark far out, and the centre too.", "Densities of states are of both spins, and are converged to about 5%, except beside narrow peaks and in dips. Those at the Fermi level are averaged over about 0.1 eV, so beside a steep edge they take in its tail.", "The rest of the states lies in shells that aren't named, such as most elements' outer s, or in no orbital, as between the atoms. Most metals' empty p shells aren't projected on, so their neighbours' counts and shares take in part of that weight.", "These states are calculated without spin–orbit coupling, which would split Ir 5d.", "The remaining notes are on the crystal's structure and ground state.", "r²SCAN puts the magnetic metals Cr, Fe and Co too low in energy beside many of their compounds, so one that has been made can seem unstable, most of all where that element is among its competing phases.", "r²SCAN can give a metal moments that are too large, or that the real one lacks, and can choose the wrong order."], "structure": {"cell": {"a": 5.42, "b": 9.347, "c": 4.303}, "sites": [["Mo", "4c", 0, 0.1708, 0.25], ["Co", "4c", 0, 0.6652, 0.25], ["Ir", "8g", 0.2458, 0.4109, 0.25]], "relaxed_in": "r²SCAN", "starting_structure": "a calculated one from the Open Quantum Materials Database"}, "values": {"filled_shells": {"Mo 4d": {"electrons_per_atom": 5.2, "centre_eV": -3.62, "lower_mark_eV": -6.4, "upper_mark_eV": -1.0}, "Co 3d": {"electrons_per_atom": 7.7, "centre_eV": -2.67, "lower_mark_eV": -5.1, "upper_mark_eV": -1.0}, "Ir 5d": {"electrons_per_atom": 7.9, "centre_eV": -3.84, "lower_mark_eV": -6.3, "upper_mark_eV": -1.2}}, "states_at_the_fermi_level_per_eV_per_atom": 0.52, "mean_states_per_eV_per_atom_in_ranges_from_the_fermi_level": {"−1.5 to 0 eV": 0.84, "−0.3 to 0 eV": 0.48, "0 to 0.3 eV": 0.56, "0 to 1.5 eV": 1.02}, "shares_at_the_fermi_level_percent": {"Ir 5d": 38, "Mo 4d": 30, "Co 3d": 20, "the rest": 11}, "states_at_the_fermi_level_per_eV_per_atom_of_its_element": {"Mo 4d": 0.64, "Co 3d": 0.43, "Ir 5d": 0.4}}, "ground_state": {"method": "r²SCAN", "program": "our DFT code", "energy_above_hull_meV_per_atom": 33, "magnetic_order": "antiferromagnetic"}, "notes_on_the_results": {"notes": ["Within 1.5 eV of the Fermi level the density of states, per eV and atom and averaged over about 0.1 eV, is highest (1.68) at +1.45 eV. Within 1.5 eV of the Fermi level it is lowest (0.42) at −0.30 eV."]}, "run_times": {"this_property": ["Our DFT code, r²SCAN single point with density of states (16 atoms, 224 k-points, 1,260-point k-mesh for the density of states, spin-polarised): 85 s on 16 vCPUs (AMD EPYC)."]}}